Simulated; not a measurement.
{"formula": "Mg3Au2Zn7", "space_group": "R-3m", "property": "plasma frequency and Fermi velocity", "method": {"name": "r²SCAN", "program": "The DFT code and BoltzTraP2 26.3.1", "known_error": "In our tests on 28 metals, its plasma frequencies missed the measured ones by 13% in the median and were mostly too high, most of all in the magnets Fe and FeSn, at 1.7 and 2.6 times the measured."}, "notes": ["BoltzTraP2 interpolated the bands from 2128 irreducible k-points. The sums over the Fermi surface are at 300 K, without spin–orbit coupling. The plasma frequency is Drude's, unscreened. All electrons are taken to have one mean free path λ, which isn't calculated. Correlations that make electrons heavier are left out."], "structure": {"cell": {"a": 5.15, "c": 25.774}, "sites": [["Mg", "3a", 0, 0, 0], ["Mg", "6c", 0, 0, 0.1451], ["Au", "6c", 0, 0, 0.334], ["Zn", "3b", 0, 0, 0.5], ["Zn", "18h", 0.1646, 0.8354, 0.2465]], "relaxed_in": "r²SCAN", "starting_structure": "a calculated one from the Alexandria database"}, "values": {"plasma_frequency_eV": 5.03, "rms_fermi_velocity_1e5_m_per_s": 8.93, "resistivity_times_mean_free_path_1e-16_ohm_m2": 18.5, "lowest_plasma_frequency_eV": 4.69, "highest_plasma_frequency_eV": 5.64, "resistivity_times_mean_free_path_along_best_axis_1e-16_ohm_m2": 14.6, "resistivity_times_mean_free_path_along_worst_axis_1e-16_ohm_m2": 21.4}, "ground_state": {"method": "r²SCAN", "program": "dft", "energy_above_hull_meV_per_atom": 38, "magnetic_order": "none"}, "notes_on_the_results": {"notes": ["The plasma frequency is 4.69 eV in the ab plane and 5.64 along c, with a root mean square of 5.03. On their own k-mesh, these sums have 0.20 states per eV and atom at the Fermi level.", "The resistivity times λ is 21.4 × 10⁻¹⁶ Ω m² in the ab plane and 14.6 along c, with a harmonic mean of 18.5."]}, "run_times": {"this_property": ["r²SCAN single point with band energies (12 atoms, 256 k-points, bands at 48 k-points): 19 s on 4 vCPUs (AMD EPYC).", "r²SCAN single point with band energies, 9 runs (12 atoms, 256 k-points): from 11 s (bands at 132 k-points) to 30 s (bands at 1,064 k-points) on 16 vCPUs (AMD EPYC), summing to 3.1 min.", "BoltzTraP2, band interpolation and Boltzmann transport, 5 runs (12 atoms, 5 bands): from 9 s (48 irreducible k-points) to 46 s (2,128 irreducible k-points) on 4 vCPUs (AMD EPYC), summing to 1.7 min.", "Together these used 57 vCPU-minutes."]}}